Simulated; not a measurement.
{"formula": "C7H10CoN2O11", "space_group": "P-1", "property": "electric field gradients and quadrupole couplings", "method": {"name": "r²SCAN+U+rVV10 (U = 2.3 eV on Co)", "program": "dft", "known_error": "In our tests on 74 crystals, none a known magnet or with a U, 83 quadrupole couplings lay typically 10% from the measured ones, but small ones can be far off, and in four salts with nearly degenerate d orbitals Fe's Mössbauer splittings were mostly 1.6 to 3 times too large."}, "notes": ["The gradients are for atoms at rest. Vzz is the tensor's principal value of largest size. A coupling is the size of eQVzz/h, for the isotope's tabulated quadrupole moment Q (Stone, IAEA, INDC(NDS)-0833, 2021). A site's number counts its element's sites in the structure's order.", "The gradients are those of the magnetic state, whose order, uneven filling of the orbitals or slight distortion can give a site a gradient or an asymmetry that the structure's symmetry forbids. Where it makes a site's atoms differ, the largest is given. An NQR line leaves out the hyperfine field of that order, which would split it.", "Our tests had no ²H, and no ¹⁴N in a molecule. Where water or a CH₃, NH₃ or NH₄ group turns, a measured coupling is an average, and can be far smaller.", "The remaining notes are on the crystal's structure and ground state.", "In our tests on oxides, the gap in r²SCAN with a U missed measured ones by 0.5 eV on average, and was about as often too wide as too narrow.", "r²SCAN+U+rVV10 can choose the wrong magnetic order, or give one to a crystal that really has none."], "caution": "Some of these results are doubtful; see the notes after them.", "structure": {"cell": {"a": 6.603, "b": 7.619, "c": 11.274, "alpha": 93.2, "beta": 96.71, "gamma": 93.8}, "sites": [["N", "2i", 0.1322, 0.6916, 0.3446], ["N", "2i", 0.3348, 0.231, 0.5891], ["H", "2i", 0.1121, 0.4153, 0.9524], ["H", "2i", 0.1204, 0.6077, 0.6537], ["H", "2i", 0.1488, 0.5672, 0.8629], ["H", "2i", 0.212, 0.8915, 0.5445], ["H", "2i", 0.2252, 0.8817, 0.8289], ["H", "2i", 0.3307, 0.6423, 0.7346], ["H", "2i", 0.3423, 0.0494, 0.9026], ["H", "2i", 0.3711, 0.3723, 0.3832], ["H", "2i", 0.3602, 0.7768, 0.0991], ["H", "2i", 0.4464, 0.2652, 0.8168], ["Co", "1a", 0, 0, 0], ["Co", "1e", 0.5, 0.5, 0], ["C", "2i", 0.1901, 0.8785, 0.3527], ["C", "2i", 0.1994, 0.9688, 0.2444], ["C", "2i", 0.2269, 0.9632, 0.4652], ["C", "2i", 0.2698, 0.1526, 0.26], ["C", "2i", 0.2883, 0.2577, 0.1525], ["C", "2i", 0.2906, 0.1413, 0.4738], ["C", "2i", 0.3172, 0.2345, 0.3724], ["O", "2i", 0.0534, 0.6287, 0.4287], ["O", "2i", 0.1496, 0.8895, 0.142], ["O", "2i", 0.1503, 0.2325, 0.065], ["O", "2i", 0.1644, 0.6025, 0.2559], ["O", "2i", 0.1925, 0.6817, 0.7202], ["O", "2i", 0.1958, 0.5206, 0.9395], ["O", "2i", 0.2506, 0.9446, 0.9073], ["O", "2i", 0.2976, 0.1506, 0.6781], ["O", "2i", 0.4083, 0.3843, 0.5974], ["O", "2i", 0.4393, 0.3688, 0.1557], ["O", "2i", 0.5016, 0.7435, 0.0992]], "relaxed_in": "r²SCAN+U+rVV10 (U = 2.3 eV on Co)", "starting_structure": "a measured one from the Crystallography Open Database"}, "values": {"sites": {"N1": {"Vzz_1e21_V_per_m2": -2.05, "asymmetry": 0.32, "isotope": "14N", "quadrupole_coupling_size_MHz": 1.01, "highest_NQR_line_MHz": 0.84}, "N2": {"Vzz_1e21_V_per_m2": -2.38, "asymmetry": 0.39, "isotope": "14N", "quadrupole_coupling_size_MHz": 1.18, "highest_NQR_line_MHz": 0.996}, "H1": {"Vzz_1e21_V_per_m2": 3.87, "asymmetry": 0.09, "isotope": "2H", "quadrupole_coupling_size_MHz": 0.267, "highest_NQR_line_MHz": 0.207}, "H2": {"Vzz_1e21_V_per_m2": 4.03, "asymmetry": 0.1, "isotope": "2H", "quadrupole_coupling_size_MHz": 0.279, "highest_NQR_line_MHz": 0.216}, "H3": {"Vzz_1e21_V_per_m2": 3.62, "asymmetry": 0.12, "isotope": "2H", "quadrupole_coupling_size_MHz": 0.25, "highest_NQR_line_MHz": 0.195}, "H4": {"Vzz_1e21_V_per_m2": 2.72, "asymmetry": 0.02, "isotope": "2H", "quadrupole_coupling_size_MHz": 0.188, "highest_NQR_line_MHz": 0.142}, "H5": {"Vzz_1e21_V_per_m2": 3.76, "asymmetry": 0.1, "isotope": "2H", "quadrupole_coupling_size_MHz": 0.26, "highest_NQR_line_MHz": 0.201}, "H6": {"Vzz_1e21_V_per_m2": 3.58, "asymmetry": 0.1, "isotope": "2H", "quadrupole_coupling_size_MHz": 0.248, "highest_NQR_line_MHz": 0.192}, "H7": {"Vzz_1e21_V_per_m2": 3.54, "asymmetry": 0.12, "isotope": "2H", "quadrupole_coupling_size_MHz": 0.245, "highest_NQR_line_MHz": 0.191}, "H8": {"Vzz_1e21_V_per_m2": 2.78, "asymmetry": 0.03, "isotope": "2H", "quadrupole_coupling_size_MHz": 0.192, "highest_NQR_line_MHz": 0.145}, "H9": {"Vzz_1e21_V_per_m2": 3.37, "asymmetry": 0.11, "isotope": "2H", "quadrupole_coupling_size_MHz": 0.233, "highest_NQR_line_MHz": 0.181}, "H10": {"Vzz_1e21_V_per_m2": 3.64, "asymmetry": 0.11, "isotope": "2H", "quadrupole_coupling_size_MHz": 0.252, "highest_NQR_line_MHz": 0.196}, "Co1": {"Vzz_1e21_V_per_m2": 10.3, "asymmetry": 0.43, "Vzz_axis": "at 59° to its shortest bond (to O)", "isotope": "59Co", "quadrupole_coupling_size_MHz": 105, "highest_NQR_line_MHz": 22.1}, "Co2": {"Vzz_1e21_V_per_m2": 9.96, "asymmetry": 0.66, "Vzz_axis": "at 59° to its shortest bond (to O)", "isotope": "59Co", "quadrupole_coupling_size_MHz": 101, "highest_NQR_line_MHz": 20.7}, "C1": {"Vzz_1e21_V_per_m2": 2.74, "asymmetry": 0.64}, "C2": {"Vzz_1e21_V_per_m2": 3.2, "asymmetry": 0.52}, "C3": {"Vzz_1e21_V_per_m2": 3.75, "asymmetry": 0.23}, "C4": {"Vzz_1e21_V_per_m2": 1.64, "asymmetry": 0.58}, "C5": {"Vzz_1e21_V_per_m2": 3.49, "asymmetry": 0.25}, "C6": {"Vzz_1e21_V_per_m2": 2.7, "asymmetry": 0.7}, "C7": {"Vzz_1e21_V_per_m2": 3.89, "asymmetry": 0.31}, "O1": {"Vzz_1e21_V_per_m2": -20.9, "asymmetry": 0.81, "isotope": "17O", "quadrupole_coupling_size_MHz": 13.0, "highest_NQR_line_MHz": 3.53}, "O2": {"Vzz_1e21_V_per_m2": -14.4, "asymmetry": 0.67, "isotope": "17O", "quadrupole_coupling_size_MHz": 8.9, "highest_NQR_line_MHz": 2.49}, "O3": {"Vzz_1e21_V_per_m2": -12.3, "asymmetry": 0.71, "isotope": "17O", "quadrupole_coupling_size_MHz": 7.62, "highest_NQR_line_MHz": 2.12}, "O4": {"Vzz_1e21_V_per_m2": -22.9, "asymmetry": 0.6, "isotope": "17O", "quadrupole_coupling_size_MHz": 14.2, "highest_NQR_line_MHz": 4.0}, "O5": {"Vzz_1e21_V_per_m2": -13.7, "asymmetry": 0.86, "isotope": "17O", "quadrupole_coupling_size_MHz": 8.5, "highest_NQR_line_MHz": 2.3}, "O6": {"Vzz_1e21_V_per_m2": -14.1, "asymmetry": 0.7, "isotope": "17O", "quadrupole_coupling_size_MHz": 8.76, "highest_NQR_line_MHz": 2.43}, "O7": {"Vzz_1e21_V_per_m2": -13.8, "asymmetry": 0.78, "isotope": "17O", "quadrupole_coupling_size_MHz": 8.54, "highest_NQR_line_MHz": 2.34}, "O8": {"Vzz_1e21_V_per_m2": -20.2, "asymmetry": 0.94, "isotope": "17O", "quadrupole_coupling_size_MHz": 12.5, "highest_NQR_line_MHz": 3.35}, "O9": {"Vzz_1e21_V_per_m2": -21.9, "asymmetry": 0.74, "isotope": "17O", "quadrupole_coupling_size_MHz": 13.6, "highest_NQR_line_MHz": 3.75}, "O10": {"Vzz_1e21_V_per_m2": -10.6, "asymmetry": 0.86, "isotope": "17O", "quadrupole_coupling_size_MHz": 6.57, "highest_NQR_line_MHz": 1.78}, "O11": {"Vzz_1e21_V_per_m2": -11.8, "asymmetry": 0.89, "isotope": "17O", "quadrupole_coupling_size_MHz": 7.3, "highest_NQR_line_MHz": 1.97}}}, "ground_state": {"method": "r²SCAN+U+rVV10", "program": "dft", "energy_above_hull_meV_per_atom": 335, "magnetic_order": "ferromagnetic", "kind_of_order_is_decided_in_this_method": false}, "notes_on_the_results": {"notes": ["By Löwdin's projections, Co1's d orbitals hold 7.21 electrons, and dxy + dx²−y² − (dxz + dyz)/2 − dz² is +0.34, with z along the axis of Vzz; Co2's d orbitals hold 7.21 electrons, and dxy + dx²−y² − (dxz + dyz)/2 − dz² is +0.38, with z along the axis of Vzz. These counts move charge from anions to cations, so they compare only between sites with like neighbours, and to about 0.03 electron. A positive imbalance makes Vzz more positive, but uneven p orbitals, which aren't counted, often outweigh it.", "Where the asymmetry is near 1, Vzz's sign and axis say little.", "The remaining notes are on the crystal's structure and ground state.", "Its volume ends 5% smaller than in the measured structure from which it began. The calculation leaves out thermal and zero-point expansion.", "The magnetic order is undecided, since the lowest states are too close to rank with confidence.", "The electrons with a U may settle in several states, and this is the lowest that a search found in this cell."]}, "run_times": {"this_property": ["r²SCAN+U+rVV10 single point with electric field gradients (62 atoms, 96 k-points, spin-polarised): 88 s on 16 vCPUs (AMD EPYC).", "r²SCAN+U+rVV10 single point (62 atoms, 96 k-points, spin-polarised): 8.2 min on 16 vCPUs (Intel Xeon).", "Together these used 2.6 vCPU-hours."]}}